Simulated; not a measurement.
{"material": "amorphous As₁₉S₇₃Te₈", "family": "infrared chalcogenide glasses", "design": {"base": "S", "second": "Te", "second_percent": 8, "third": "As", "third_percent": 19, "fourth": null, "fourth_percent": 0}, "nominal_atomic_percent": {"As": 19.0, "S": 73.0, "Te": 8.0}, "method": "One cell of this glass, which learned potentials quenched from the melt and DFT then relaxed. One cell's values scatter about the glass's. The melts were cooled under a load, which was chosen to bring six trial glasses near their measured densities. So fast a quench leaves more disorder than a real glass has, and the composition may really crystallise or unmix. VASP then calculated the cells in r²SCAN+rVV10 at one k-point, without spin. A cell counts as relaxed if no force is over 0.15 eV/Å. A learned potential proposes how the ions follow a strain or a field, and directions in which it slides are pinned. That can leave one cell's modulus a fifth too high. The moduli are Voigt's averages, an upper bound. Neighbours are counted within 0.4 Å of the sum of their covalent radii but not across four-membered rings, and their means are over the atoms. The mean bond length averages each kind of bond's median. The formation energy is from the elements' crystals and molecules, whose runs had their own cutoff and k-meshes, with no correction. The electrons' responses are plain r²SCAN's. The spectrum is of independent electrons on a finer mesh, with the empty bands raised by HSE06's shift. Tauc's line is fitted where α is 100,000 to 400,000 per cm. The index is at 1550 nm, from that spectrum alone. The index leaves out the defects' absorption, below the Tauc gap or under 0.25 eV in r²SCAN. A nearly gapless cell's index can be a fifth from the others'.", "check_against_measurements": {"summary": "Against measurements on chalcogenide films and glasses, this method's mean error, and its root-mean-square error in a change, were: density 3% low and 4% (32 cases, and 1 with no value); Young's modulus 14% low and 20% (32 cases); index 7% high and 11% (18 cases); dielectric constant κ 4% high and 24% (8 cases, and 2 with no value); Tauc gap 22% low and 29% (27 cases). Over amorphous materials of all sorts, they were 1% high and 2% for 50 bond lengths, and 1% high and 13% for 53 coordination numbers. Between like materials the Tauc gap did no better than predicting no change. There were too few cases to judge dielectric constant κ. No formation energy or thermal conductivity was compared.", "properties": {"density": {"bar": "met", "least_change_taken_as_resolved": "10%"}, "Young's modulus": {"bar": "missed, with an error in a change of 20%, against a bar of 13% and 44% for predicting no change", "least_change_taken_as_resolved": "22%"}, "refractive index": {"bar": "missed, with an error in a change of 11%, against a bar of 3.5% and 22% for predicting no change", "least_change_taken_as_resolved": "13%"}, "mean bond length": {"bar": "missed, with an error in a change of 2.7% among films, against a bar of 2% and 22% for predicting no change", "least_change_taken_as_resolved": "4%"}, "mean coordination number": {"bar": "missed, with an error in a change of 13% (15% among films), against a bar of 10% and 69% for predicting no change", "least_change_taken_as_resolved": "17%"}}, "failed": {"Tauc gap, between like materials": "an error in a change of 29%, against a bar of 9% and 24% for predicting no change"}}, "atoms_in_the_cell": {"As": 18, "S": 71, "Te": 8}, "density_g_per_cm3": 2.893, "youngs_modulus_gpa": 13.645, "mean_coordination": 2.247, "mean_bond_length_angstrom": 2.241, "formation_energy_ev_per_atom": 0.036, "bulk_modulus_gpa": 11.426, "shear_modulus_gpa": 5.244, "failures": [], "structure_from_the_learned_potential": {"cubic_cell_side_angstrom": 13.692, "positions_angstrom": {"As": [[8.117, 4.571, 5.484], [7.108, 0.187, 12.509], [7.132, 3.942, 12.86], [13.57, 11.492, 4.794], [4.695, 7.41, 9.756], [1.718, 3.843, 5.213], [9.291, 6.433, 11.764], [9.303, 10.005, 10.644], [2.647, 10.322, 3.409], [10.381, 2.541, 6.081], [5.556, 12.432, 3.045], [7.615, 10.22, 4.03], [6.634, 8.839, 7.264], [12.245, 13.43, 1.429], [1.386, 12.184, 10.001], [12.001, 6.185, 2.829], [4.83, 1.52, 10.774], [0.387, 1.016, 3.816]], "S": [[4.969, 13.304, 12.011], [8.968, 5.311, 1.991], [4.319, 4.553, 11.466], [3.571, 10.96, 0.609], [12.445, 7.517, 11.24], [5.527, 1.932, 3.936], [6.319, 0.584, 8.955], [1.334, 9.814, 5.29], [3.631, 9.218, 13.334], [13.013, 3.633, 8.398], [1.841, 11.97, 13.501], [0.909, 13.383, 5.714], [10.333, 11.351, 6.486], [0.839, 1.869, 11.337], [11.319, 10.636, 11.507], [12.443, 9.352, 10.356], [0.516, 4.901, 11.83], [2.665, 0.17, 8.994], [3.811, 12.823, 7.649], [7.653, 6.183, 10.24], [3.974, 9.525, 9.868], [13.547, 5.258, 1.551], [6.259, 10.412, 2.228], [3.517, 1.711, 3.49], [10.125, 0.345, 0.952], [9.929, 10.193, 1.44], [1.878, 7.542, 7.709], [11.408, 0.625, 9.78], [2.73, 3.57, 3.163], [9.884, 8.193, 5.772], [11.17, 9.467, 6.746], [0.871, 11.641, 2.76], [6.374, 1.119, 0.736], [10.433, 6.49, 1.18], [9.788, 1.807, 9.206], [10.5, 1.382, 12.941], [8.839, 2.691, 4.439], [11.963, 0.181, 3.661], [6.174, 3.768, 6.589], [8.063, 10.694, 12.425], [9.117, 1.141, 7.422], [13.44, 11.851, 8.449], [1.064, 6.006, 4.942], [2.682, 6.762, 5.979], [3.117, 6.745, 2.123], [0.284, 13.611, 11.488], [9.814, 4.512, 6.992], [12.607, 8.388, 3.043], [1.309, 5.831, 10.223], [7.063, 2.248, 11.256], [0.524, 2.1, 7.997], [0.827, 10.618, 12.475], [5.558, 12.43, 8.667], [5.394, 7.002, 7.613], [5.871, 1.859, 5.969], [13.375, 2.969, 4.695], [8.866, 11.929, 9.489], [13.433, 1.647, 0.942], [11.047, 6.354, 10.262], [4.582, 5.782, 1.07], [8.585, 11.343, 7.556], [7.658, 2.672, 1.004], [4.046, 2.933, 12.672], [6.728, 8.02, 10.566], [8.563, 7.482, 7.152], [8.695, 9.285, 0.114], [5.967, 9.029, 5.121], [7.197, 12.422, 4.593], [6.125, 7.113, 0.917], [3.893, 11.858, 4.495], [9.337, 4.221, 12.212]], "Te": [[12.229, 9.471, 0.912], [7.342, 6.804, 3.0], [12.56, 0.246, 7.575], [2.811, 9.837, 7.693], [12.554, 3.275, 10.925], [11.825, 3.393, 0.439], [1.757, 7.814, 0.408], [3.057, 4.336, 9.414]]}}, "structure_relaxed_by_dft": {"cubic_cell_side_angstrom": 13.868, "positions_angstrom": {"As": [[8.341, 4.904, 5.247], [7.219, 0.078, 12.728], [7.192, 3.844, 12.814], [13.815, 11.758, 4.807], [4.851, 7.412, 10.082], [2.03, 3.926, 5.024], [9.309, 6.547, 12.112], [9.619, 10.189, 11.039], [2.73, 10.636, 3.504], [10.441, 2.659, 5.986], [5.761, 12.503, 3.293], [7.714, 10.197, 4.166], [6.707, 8.909, 7.44], [12.329, 13.656, 1.551], [1.07, 12.265, 10.266], [11.987, 5.791, 2.891], [5.014, 1.272, 10.723], [0.398, 1.119, 3.902]], "S": [[5.208, 13.244, 12.001], [8.857, 5.367, 1.696], [4.36, 4.265, 11.255], [3.554, 11.635, 0.864], [12.639, 7.574, 11.715], [5.693, 1.755, 4.05], [6.364, 0.189, 8.838], [1.349, 10.079, 5.317], [3.897, 9.905, 13.719], [13.232, 3.712, 8.498], [2.082, 12.54, 13.573], [0.968, 13.666, 5.813], [10.281, 11.519, 6.897], [0.639, 1.742, 11.501], [11.691, 10.731, 11.794], [12.76, 9.349, 10.712], [0.653, 4.848, 11.884], [2.554, 13.824, 9.439], [3.552, 12.807, 7.92], [7.765, 6.516, 10.468], [3.442, 9.178, 10.232], [13.615, 5.217, 1.504], [6.318, 10.469, 2.398], [3.681, 1.522, 3.64], [10.23, 0.482, 1.063], [10.392, 10.368, 1.776], [1.672, 7.383, 7.493], [11.481, 0.731, 9.735], [2.924, 3.325, 3.008], [9.906, 8.343, 6.054], [11.131, 9.639, 7.076], [1.061, 12.092, 2.873], [6.295, 1.152, 0.638], [10.537, 6.402, 1.201], [9.883, 1.858, 9.029], [10.602, 1.316, 13.115], [8.977, 2.949, 4.288], [12.126, 0.359, 3.801], [6.163, 4.389, 5.939], [8.522, 10.821, 12.948], [9.231, 1.129, 7.259], [13.52, 12.106, 8.463], [1.493, 6.072, 4.513], [2.821, 6.932, 5.793], [3.231, 6.69, 1.255], [13.794, 13.715, 11.668], [9.724, 4.538, 7.016], [12.537, 7.909, 3.557], [1.304, 5.852, 10.277], [7.226, 2.023, 11.338], [0.726, 2.301, 8.228], [0.672, 11.087, 13.356], [5.372, 12.305, 8.699], [5.339, 7.159, 7.878], [5.952, 2.371, 5.999], [13.758, 3.107, 4.822], [9.024, 12.119, 9.991], [13.576, 1.59, 0.911], [11.212, 6.438, 10.759], [4.78, 6.306, 0.008], [8.606, 11.537, 8.077], [7.63, 2.652, 0.882], [3.961, 2.717, 12.485], [6.859, 8.373, 10.675], [8.6, 7.522, 7.388], [9.148, 9.424, 0.426], [6.099, 8.944, 5.262], [7.388, 12.379, 4.862], [6.316, 7.6, 0.476], [4.068, 11.959, 4.743], [9.352, 4.279, 12.246]], "Te": [[12.65, 9.44, 1.705], [7.22, 6.9, 2.602], [12.916, 0.425, 7.635], [2.548, 9.619, 8.014], [12.697, 3.312, 11.042], [12.003, 3.36, 0.391], [1.889, 8.569, 0.193], [3.008, 4.411, 9.243]]}}, "run_times": ["melt and quench on a learned NEP in LAMMPS, and an anneal on PET-MAD-S 1.6, 6 runs (97 to 103 atoms): 1,105 to 1,746 s each on 4 vCPUs (AMD EPYC).", "r²SCAN+rVV10 relaxation in VASP, 6 runs (97 to 103 atoms): 566 to 2,208 s each on 16 vCPUs (AMD EPYC, Intel Xeon).", "r²SCAN response to a field in VASP, 4 runs (97 to 103 atoms): 1,356 to 2,264 s each on 16 vCPUs (AMD EPYC, Intel Xeon).", "r²SCAN+rVV10 force constants in VASP, 3 runs (97 to 103 atoms): 512 to 791 s each on 16 vCPUs (AMD EPYC, Intel Xeon).", "r²SCAN+rVV10 elastic constants in VASP, 6 runs (97 to 103 atoms): 1,028 to 1,335 s each on 16 vCPUs (AMD EPYC).", "HSE06 levels in VASP, 4 runs (97 to 103 atoms): 158 to 235 s each on 16 vCPUs (AMD EPYC, Intel Xeon).", "r²SCAN optical spectrum in VASP, 4 runs (97 to 103 atoms): 563 to 695 s each on 16 vCPUs (AMD EPYC).", "r²SCAN+rVV10 force constants in VASP, with no result: 307 s on 16 vCPUs (AMD EPYC)."]}